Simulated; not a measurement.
{"formula": "MnWO4", "space_group": "P2/c", "property": "the electronic and static permittivities, Born charges and optical vibrations at Γ", "method": {"name": "the dielectric response, starting from the crystal as relaxed in r²SCAN", "program": "our DFT code", "run_in": "r²SCAN, with HSE06's ε∞", "as_run": ["Our DFT code calculated the vibrations at Γ and the Born charges in r²SCAN, from the forces and the Berry phases with atoms moved, for the relaxed crystal, in its magnetic order. Perturbation theory here doesn't take that functional with spin, so the electronic permittivity is HSE06's, on the same structure. In our tests HSE06's electronic permittivity was 5% below the measured one in MnO, and 7 to 25% below PBEsol+U's in four oxides."], "by_quantity": ["birefringence: HSE06, on the structure from r²SCAN, of the electrons alone, at long wavelengths; in size", "electronic permittivity: HSE06, on the structure from r²SCAN", "refractive index: HSE06, on the structure from r²SCAN, of the electrons alone, at long wavelengths"], "in_general": "Perturbation theory gives the electronic permittivity and, except in most magnets, the Born charges. Where it can't take the ground state's functional, another stands in. Harmonic vibrations give the ions' part. Against measurements, r²SCAN's electronic permittivity was typically 5% off (HSE06's 2%), at worst 31% high or 66% low, and the top frequency 3%. Across 120 crystals, r²SCAN's static permittivity was typically 4% off below 20, and 21% above. Our DFT code gives the electrons' response and force constants. A repeat uses VASP. Our own scripts take slopes where runs give only forces or Berry phases, impose symmetry and sum rules, find the modes, and apply Gonze and Lee's formulas."}, "notes": ["Our DFT code calculated the vibrations at Γ and the Born charges in r²SCAN, from the forces and the Berry phases with atoms moved, for the relaxed crystal, in its magnetic order. Perturbation theory here doesn't take that functional with spin, so the electronic permittivity is HSE06's, on the same structure. In our tests HSE06's electronic permittivity was 5% below the measured one in MnO, and 7 to 25% below PBEsol+U's in four oxides."], "values": {"electronic_permittivity": "4.9 (in HSE06, on the structure from r²SCAN)", "static_permittivity": 15.5, "refractive_index": "2.213 (in HSE06, on the structure from r²SCAN)", "birefringence": "0.157 (in HSE06, on the structure from r²SCAN)", "lowest_optical_vibration_at_Γ_in_cm⁻¹": "91 (in r²SCAN)", "highest_vibration_at_Γ_without_the_longitudinal_shift_in_cm⁻¹": "843 (in r²SCAN)", "highest_vibration_at_Γ_with_the_longitudinal_shift_in_cm⁻¹": 879}, "structure": {"cell": {"a": 4.777, "b": 5.749, "c": 4.981, "beta": 91.04}, "sites": [["Mn", "2e", 0, 0.1802, 0.25], ["W", "2f", 0.5, 0.6802, 0.25], ["O", "4g", 0.2461, 0.1253, 0.6024], ["O", "4g", 0.287, 0.3954, 0.0589]], "relaxed_in": "r²SCAN", "starting_structure": "a measured one from the Crystallography Open Database"}, "notes_on_the_results": {"notes": ["Electronic permittivity ε∞, with the ions held: 4.56 along b, and from 4.86 to 5.26 in the plane of a and c, with a mean of 4.90. Well below the gap and above the vibrations, the mean gives a refractive index of 2.213, and the birefringence is 0.157.", "Born charges in e, as means over directions: Mn +2.75 (principal values +2.51, +2.55 and +3.19), W +6.30 (principal values +5.50, +5.84 and +7.56), O1 −2.10 (principal values −3.92, −1.40 and −0.97), O2 −2.42 (principal values −3.91, −2.36 and −1.00).", "Static permittivity, with the ions free and the cell held: 12.6 along b, and from 14.4 to 19.3 in the plane of a and c, with a mean of 15.5. Of the 10.6 that the ions add to the mean, 2.03 comes from the vibration at 270 cm⁻¹ (kinetic energy 81% O and 12% W), 1.50 from that at 244 cm⁻¹ (83% O and 14% W) and 1.26 from that at 542 cm⁻¹ (90% O and 10% W). The lowest vibration that adds 0.1 or more is at 156 cm⁻¹ (47% O and 44% Mn), and adds 0.70. The polar vibrations' mean frequency, weighted by what each adds and taken over inverse squares, is 253 cm⁻¹.", "Optical vibrations at Γ, without the longitudinal shift, run from 91 to 843 cm⁻¹, and number 33. The lowest one's kinetic energy is 82% W and 10% Mn, and the highest one's 96% O. With the field that a long polar wave brings, the highest frequency in any direction is 879 cm⁻¹, and that vibration's kinetic energy is 88% O and 11% W.", "For comparison, the crystal was relaxed again and calculated wholly in PBEsol, with a U of 3.9 eV on Mn and 6.2 eV on W. Its volume there is 1.9% larger. That gives a mean electronic permittivity of 5.24 and a static one of 16.2, with the lowest vibration at 91 cm⁻¹."]}, "run_times": {"this_calculation": ["Our DFT code, r²SCAN finite-difference Γ-point phonons with their ground state (24 atoms, 75 k-points, spin-polarised): 30 min on 16 vCPUs (Intel Xeon).", "Our DFT code, r²SCAN single point with Berry-phase polarisation, 19 runs (24 atoms, 90 k-points, spin-polarised): 73 s to 2.6 min each on 16 vCPUs, summing to 34 min.", "Our DFT code, HSE06 single point (24 atoms, 18 k-points, spin-polarised): 1.7 min on 16 vCPUs (AMD EPYC).", "Our DFT code, HSE06 DFPT permittivity and Born charges with their ground state (24 atoms, 18 k-points, spin-polarised): 14 min on 32 vCPUs (AMD EPYC).", "Our DFT code, PBEsol+U single point (24 atoms, 36 k-points, spin-polarised): 49 s on 4 vCPUs (Intel Xeon).", "Our DFT code, PBEsol+U single point (24 atoms, 144 k-points, spin-polarised): 20 s on 16 vCPUs (Intel Xeon).", "Our DFT code, PBEsol+U relaxation (24 atoms, 36 k-points, spin-polarised, 9 steps): 38 s on 16 vCPUs (Intel Xeon).", "Our DFT code, PBEsol+U single point with band energies, 3 runs (24 atoms, 144 k-points, spin-polarised): from 18 s (bands at 35 k-points) to 1.8 min (bands at 94 k-points) on 16 vCPUs, summing to 2.8 min.", "Our DFT code, PBEsol+U DFPT Γ-point phonons, permittivity and Born charges with their ground state (24 atoms, 75 k-points, 144-point k-mesh for the field's response in a reduced basis, spin-polarised): 39 min on 16 vCPUs (Intel Xeon).", "Together these used 37 vCPU-hours."]}}